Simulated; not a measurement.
{"formula": "Sr3Pd2Sb4", "space_group": "C2/m", "property": "surface energy and work function", "of": {"face": "(1 0 0)", "termination": "half a plane of Sr, with Sb at 0.76 Å beneath it as cut"}, "method": {"name": "r²SCAN+rVV10 on a slab", "program": "dft", "known_error": "In our r²SCAN tests, work functions were 0.2 eV too low on average and up to 0.7 (37 faces of 16 crystals), and five elements' mean surface energies within 21% of measurement; compounds' are untested."}, "notes": ["The surface stress is rough: in our test on one face of a metal, it went from 0.8 to 1.9 N/m with the mesh and the thickness.", "The cut leaves half of one plane on each side, and a face that ends in a whole plane can have very different values.", "The cut breaks 18.5 Sr–Sb (3.38 to 3.56 Å), 9.3 Sr–Pd (3.30 to 3.58 Å) and 2.3 Sb–Sb (2.88 Å) bonds per nm², for the two new faces together.", "The slab is bare and stoichiometric. A learned potential (PET-OMat) chose its cut and starting positions, from which r²SCAN+rVV10 relaxed it. A reconstruction may have been missed, and no other thickness was tried.", "The values leave out spin–orbit coupling."], "caution": "Some of these results are doubtful; see the notes after them.", "values": {"surface_energy_J_per_m2": 0.88, "work_function_eV": 3.26, "tensile_surface_stress_averaged_over_directions_N_per_m": 0.6, "outer_atoms_move_out_from_slab_middle_A": {"Sr": -0.15}}, "structure": {"cell": {"a": 12.016, "b": 4.776, "c": 9.052, "beta": 100.66}, "sites": [["Sr", "2a", 0, 0, 0], ["Sr", "4i", 0.3417, 0, 0.3402], ["Pd", "4i", 0.3943, 0, 0.7138], ["Sb", "4i", 0.0641, 0, 0.3801], ["Sb", "4i", 0.2816, 0, 0.9296]], "relaxed_in": "r²SCAN+rVV10", "starting_structure": "a calculated one from the Alexandria database", "slab": {"atoms": 54, "thickness_A": 17.7, "surface_cell": {"a": 9.05, "b": 9.55, "gamma": 90.0}}}, "ground_state": {"method": "r²SCAN+rVV10", "program": "dft", "energy_above_hull_meV_per_atom": 36, "magnetic_order": "none"}, "notes_on_the_results": {"notes": ["Another cut of this face gives 0.87 J/m², as the mean of its two sides.", "Another cut of this face, which the learned potential puts about as low or lower, wasn't calculated to the end or failed a check."]}, "run_times": {"this_property": ["The learned potential PET-OMat, first guess at the structure, which DFT may not use (9 atoms): 10 s on 4 vCPUs (AMD EPYC).", "The learned potential PET-OMat, screening and relaxations of candidate slabs, 4 runs (at most 112 atoms): from 31 s (1 face) to 3.0 min (15 faces) on 16 vCPUs, summing to 5.2 min.", "r²SCAN+rVV10 relaxation in a fixed cell, 5 runs (cell with vacuum): from 25 s (18 atoms, 64 k-points, 5 steps) to 3.2 min (54 atoms, 16 k-points, 6 steps) on 16 vCPUs, summing to 8.6 min.", "r²SCAN+rVV10 single point, 9 runs: from 34 s (9 atoms, 1,152 k-points) to 3.3 min (54 atoms, 36 k-points, cell with vacuum) on 16 vCPUs, summing to 12 min.", "Together these used 6.9 vCPU-hours.", "These runs were for 5 cuts of its faces together."]}}